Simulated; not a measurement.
{"material": "monolayer α-In₂Se₃ (octahedral In down) on TiSe₂", "family": "contacts to monolayer semiconductors", "design": {"channel": "octa-down-In2Se3", "contact": "TiSe2", "face": null}, "system": "monolayer α-In₂Se₃ (octahedral In down) on TiSe₂", "channel": "α-In₂Se₃ (octahedral In down)", "contact": "TiSe₂", "contact_structure": "1T", "contact_face": "(0001)", "method": "One unstrained sheet on a slab of the contact, relaxed in r²SCAN+rVV10 by our DFT code, with 0.1 eV of Gaussian smearing, from a structure that the learned potential PET-MAD had chosen and relaxed. The free sheet's HSE06 band edges, with spin–orbit shifts from r²SCAN in VASP, are placed by the electrostatic potential at the sheet's innermost atoms. The values are the cells' weighted mean.", "check_against_measurements": {"summary": "Against published spectra of 18 monolayers on clean conductors (such as those of Bruix et al.), hole barriers were 0.20 eV off (root mean square, and 0.64 at worst), and the change from one channel to another 0.13 eV off, while three monolayer transistors' electron barriers (Xing et al. and Liu et al.) were 0.16 to 0.63 eV under the calculated ones. The change from one contact to another is much less sure: in those spectra it was 0.23 eV off, no better than predicting no change (0.20), and in devices, mostly of thicker flakes that were calculated as one sheet, it was 0.34 eV off against 0.42, a gain that rests on one laboratory's series, with only 5 of 14 large calculated changes measured at half their size or more. One more measured contact gave no result, as its relaxation didn't settle. A later comparison, with one spectrum each of MoSSe, WSSe, PtTe₂, phosphorene, arsenene and PbI₂ (such as that of Sakano et al.), was worse: their hole barriers were 0.38 eV off (0.73 for phosphorene), and a change of channel 0.41 eV, against 0.73 for predicting none. Beyond those, only the dichalcogenides of Mo and W, PtSe₂, InSe and GaSe were compared. The other properties, the metallic compounds and most of the other contacts weren't.", "properties": {"electron barrier": {"bar": "missed, with an error of 0.23 eV in a change of contact in spectra, against 0.20 for predicting no change, though it met the bar in devices and, over all the spectra, for a change of channel", "least_change_taken_as_resolved": "0.45 eV"}, "hole barrier": {"bar": "missed, with an error of 0.23 eV in a change of contact in spectra, against 0.20 for predicting no change, though it met the bar in devices and, over all the spectra, for a change of channel", "least_change_taken_as_resolved": "0.45 eV"}}, "failed": {"a barrier's change between two contacts, against spectra": "an error in a change of 0.23 eV, against a bar of 0.40 and 0.20 for predicting no change, though it beat that against devices"}}, "limits": "This is an ideal, clean and static contact to an undoped sheet, unlike a metal that is evaporated straight onto one. The free sheet's edges are moved rigidly, which leaves out the contact's screening of the gap and the mixing of their states. Barriers read from transistors can be far lower. Only pure Fe, Co and Ni have spin, and no charge density wave is looked for. The sheet can shift one thin slab's work function by up to about 0.3 eV.", "notes": ["its edges are moved with the potential at its middle, so once carriers enter a band that lies on one side, the barriers can be off by about 0.3 eV"], "definitions": "The electron barrier is the sheet's conduction edge less the Fermi level, and the hole barrier the Fermi level less its valence edge. The spacing is between the two facing planes of atoms. The work of separation parts the two without letting either relax.", "free_sheet": {"structure": "α", "lattice_A": [4.028, 4.028], "ionisation_energy_eV": 6.893, "electron_affinity_eV": 5.355}, "values": {"electron_barrier_eV": 0.127, "hole_barrier_eV": 1.41, "work_function_of_slab_underside_eV": 5.528, "vacuum_level_change_on_adding_sheet_eV": -1.377, "rigid_work_of_separation_J_per_m2": 0.245, "spacing_between_outer_planes_A": 3.367}, "cells": [{"contact_thickness": "2 layers", "contact_strains": [0.0022, 0.0022], "area_A2": 98.35, "weight": 1, "values": {"electron_barrier_eV": 0.127, "hole_barrier_eV": 1.41, "work_function_of_slab_underside_eV": 5.528, "vacuum_level_change_on_adding_sheet_eV": -1.377, "rigid_work_of_separation_J_per_m2": 0.245, "spacing_between_outer_planes_A": 3.367}, "largest_force_eV_per_A": 0.007, "structure_from_learned_potential": {"cell_A": [[-2.014, 10.465, 0.0], [-8.056, -6.976, 0.0], [0.0, 0.0, 33.218]], "symbols": ["Se", "In", "Se", "In", "Se", "Se", "In", "Se", "In", "Se", "Se", "In", "Se", "In", "Se", "Se", "In", "Se", "In", "Se", "Se", "In", "Se", "In", "Se", "Se", "In", "Se", "In", "Se", "Se", "In", "Se", "In", "Se", "Se", "Se", "Se", "Se", "Se", "Se", "Se", "Se", "Se", "Ti", "Ti", "Ti", "Ti", "Ti", "Ti", "Ti", "Ti", "Ti", "Se", "Se", "Se", "Se", "Se", "Se", "Se", "Se", "Se", "Se", "Se", "Se", "Se", "Se", "Se", "Se", "Se", "Se", "Ti", "Ti", "Ti", "Ti", "Ti", "Ti", "Ti", "Ti", "Ti", "Se", "Se", "Se", "Se", "Se", "Se", "Se", "Se", "Se"], "positions_A": [[-12.137, 1.764, 26.21], [-12.14, 4.09, 24.973], [-12.136, 4.097, 22.463], [-10.119, 2.932, 20.788], [-12.131, 1.776, 19.493], [-14.152, 5.252, 26.212], [-14.15, 7.577, 24.972], [-14.149, 7.582, 22.462], [-12.137, 6.414, 20.772], [-14.168, 5.256, 19.49], [-10.124, 5.251, 26.212], [-10.128, 7.577, 24.974], [-10.126, 7.576, 22.464], [-8.106, 6.399, 20.793], [-10.119, 5.251, 19.471], [-12.138, 8.739, 26.218], [-12.14, 11.06, 24.973], [-12.136, 11.066, 22.462], [-10.131, 9.9, 20.781], [-12.137, 8.736, 19.465], [-6.094, 5.251, 26.212], [-6.095, 7.575, 24.971], [-6.089, 7.576, 22.462], [-4.078, 6.412, 20.775], [-6.091, 5.246, 19.474], [-8.108, 8.737, 26.21], [-8.111, 11.063, 24.974], [-8.114, 11.068, 22.464], [-6.097, 9.905, 20.79], [-8.108, 8.723, 19.505], [-10.125, 12.225, 26.211], [-10.124, 14.553, 24.98], [-10.122, 14.554, 22.466], [-8.122, 13.391, 20.788], [-10.133, 12.224, 19.473], [-1.343, 6.988, 16.143], [-4.033, 4.658, 16.146], [-0.675, 3.499, 16.144], [-6.707, 2.336, 16.139], [-3.352, 1.161, 16.117], [-0.003, 0.002, 16.146], [-6.042, -1.145, 16.103], [-4.712, 8.141, 16.112], [-7.395, 5.828, 16.136], [-2.018, 5.028, 14.623], [-4.69, 2.698, 14.618], [-1.331, 1.54, 14.62], [-7.394, 0.39, 14.612], [-4.028, -0.787, 14.59], [-2.694, 8.51, 14.622], [-6.72, -3.103, 14.614], [-5.379, 6.175, 14.614], [-8.059, 3.864, 14.63], [-8.065, -1.54, 13.093], [-2.683, 3.11, 13.097], [-7.387, -5.036, 13.094], [-5.374, 0.792, 13.084], [-2.004, -0.382, 13.087], [-8.73, 1.951, 13.094], [-4.707, -2.715, 13.084], [-3.358, 6.591, 13.096], [-6.048, 4.267, 13.094], [-1.343, 6.976, 10.041], [-4.028, 4.651, 10.041], [-0.671, 3.488, 10.041], [-6.713, 2.326, 10.041], [-3.356, 1.163, 10.041], [0.0, 0.0, 10.041], [-6.042, -1.163, 10.041], [-4.699, 8.139, 10.041], [-7.384, 5.814, 10.041], [-2.014, 5.038, 8.519], [-4.699, 2.713, 8.519], [-1.343, 1.55, 8.519], [-7.384, 0.388, 8.519], [-4.028, -0.775, 8.519], [-2.685, 8.527, 8.519], [-6.713, -3.101, 8.519], [-5.37, 6.201, 8.519], [-8.056, 3.876, 8.519], [-8.056, -1.55, 7.0], [-2.685, 3.101, 7.0], [-7.384, -5.038, 7.0], [-5.37, 0.775, 7.0], [-2.014, -0.388, 7.0], [-8.727, 1.938, 7.0], [-4.699, -2.713, 7.0], [-3.356, 6.589, 7.0], [-6.042, 4.263, 7.0]]}, "structure_after_dft": {"cell_A": [[-2.014, 10.465, 0.0], [-8.056, -6.976, 0.0], [0.0, 0.0, 33.218]], "symbols": ["Se", "In", "Se", "In", "Se", "Se", "In", "Se", "In", "Se", "Se", "In", "Se", "In", "Se", "Se", "In", "Se", "In", "Se", "Se", "In", "Se", "In", "Se", "Se", "In", "Se", "In", "Se", "Se", "In", "Se", "In", "Se", "Se", "Se", "Se", "Se", "Se", "Se", "Se", "Se", "Se", "Ti", "Ti", "Ti", "Ti", "Ti", "Ti", "Ti", "Ti", "Ti", "Se", "Se", "Se", "Se", "Se", "Se", "Se", "Se", "Se", "Se", "Se", "Se", "Se", "Se", "Se", "Se", "Se", "Se", "Ti", "Ti", "Ti", "Ti", "Ti", "Ti", "Ti", "Ti", "Ti", "Se", "Se", "Se", "Se", "Se", "Se", "Se", "Se", "Se"], "positions_A": [[-12.135, 1.764, 26.232], [-12.138, 4.091, 24.994], [-12.133, 4.095, 22.484], [-10.12, 2.932, 20.796], [-12.137, 1.778, 19.5], [-14.152, 5.253, 26.233], [-14.149, 7.578, 24.989], [-14.152, 7.578, 22.48], [-12.138, 6.418, 20.792], [-14.164, 5.251, 19.496], [-10.121, 5.252, 26.23], [-10.127, 7.578, 24.991], [-10.126, 7.574, 22.48], [-8.107, 6.404, 20.804], [-10.121, 5.254, 19.475], [-12.138, 8.739, 26.236], [-12.139, 11.061, 24.99], [-12.137, 11.066, 22.479], [-10.132, 9.899, 20.8], [-12.137, 8.738, 19.47], [-6.095, 5.248, 26.231], [-6.094, 7.575, 24.996], [-6.092, 7.571, 22.486], [-4.076, 6.413, 20.797], [-6.088, 5.25, 19.481], [-8.111, 8.738, 26.232], [-8.111, 11.064, 24.996], [-8.118, 11.067, 22.485], [-6.096, 9.906, 20.829], [-8.104, 8.731, 19.51], [-10.127, 12.229, 26.23], [-10.123, 14.553, 24.991], [-10.124, 14.551, 22.477], [-8.118, 13.392, 20.798], [-10.131, 12.223, 19.478], [-1.343, 6.98, 16.131], [-4.031, 4.648, 16.133], [-0.671, 3.493, 16.131], [-6.703, 2.327, 16.128], [-3.35, 1.15, 16.103], [-0.004, -0.007, 16.137], [-6.038, -1.152, 16.09], [-4.713, 8.133, 16.1], [-7.395, 5.823, 16.125], [-2.016, 5.042, 14.606], [-4.692, 2.712, 14.599], [-1.336, 1.552, 14.604], [-7.387, 0.397, 14.596], [-4.026, -0.777, 14.572], [-2.689, 8.524, 14.604], [-6.719, -3.095, 14.594], [-5.377, 6.192, 14.596], [-8.058, 3.875, 14.618], [-8.064, -1.546, 13.082], [-2.68, 3.104, 13.087], [-7.384, -5.042, 13.086], [-5.373, 0.785, 13.072], [-2.003, -0.387, 13.075], [-8.729, 1.945, 13.086], [-4.704, -2.722, 13.07], [-3.356, 6.585, 13.085], [-6.047, 4.26, 13.086], [-1.343, 6.976, 10.031], [-4.028, 4.651, 10.031], [-0.671, 3.488, 10.031], [-6.713, 2.326, 10.031], [-3.356, 1.163, 10.031], [0.0, 0.0, 10.031], [-6.042, -1.163, 10.031], [-4.699, 8.139, 10.031], [-7.384, 5.814, 10.031], [-2.014, 5.038, 8.514], [-4.699, 2.713, 8.514], [-1.343, 1.55, 8.514], [-7.384, 0.388, 8.514], [-4.028, -0.775, 8.514], [-2.685, 8.527, 8.514], [-6.713, -3.101, 8.514], [-5.37, 6.201, 8.514], [-8.056, 3.876, 8.514], [-8.056, -1.55, 6.99], [-2.685, 3.101, 6.99], [-7.384, -5.038, 6.99], [-5.37, 0.775, 6.99], [-2.014, -0.388, 6.99], [-8.727, 1.938, 6.99], [-4.699, -2.713, 6.99], [-3.356, 6.589, 6.99], [-6.042, 4.263, 6.99]]}}], "notes_on_the_results": {"notes": ["the sheet is polar, so its ionisation energy and affinity are those of the side that faces the contact; on the free sheet's far side the vacuum level differs from that side's by −1.36 eV, in r²SCAN", "in the slab's own method the sheet's conduction edge lies at +0.00 eV from the Fermi level, so with 0.1 eV of smearing electrons enter that band and hold the Fermi level there; the electron barrier uses HSE06's edge with its spin–orbit shift, which lies at +0.13 eV from that one"]}, "run_times": ["starting structure from the learned potential PET-MAD (89 atoms): 21 s on 16 vCPUs (AMD EPYC).", "r²SCAN+rVV10 relaxation in our DFT code (89 atoms): 1,101 s on 16 vCPUs (AMD EPYC).", "r²SCAN+rVV10 single point in our DFT code (89 atoms): 346 s on 60 vCPUs (AMD EPYC).", "r²SCAN+rVV10 single points on the whole and its two parts in our DFT code (89 atoms): 216 s on 16 vCPUs (AMD EPYC)."]}